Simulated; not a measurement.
{"material": "amorphous Ta₅₄Si₁₈Hf₁₇Al₁₁ oxide", "family": "optical oxide films and glasses", "design": {"base": "Ta", "second": "Al", "second_percent": 11, "third": "Si", "third_percent": 18, "fourth": "Hf", "fourth_percent": 17}, "nominal_atomic_percent": {"Al": 3.42, "Hf": 5.29, "O": 68.9, "Si": 5.6, "Ta": 16.8}, "method": "The learned potential PET-MAD-S 1.6 cooled 6 melts of about 99 atoms (starting temperature 4100 to 4400 K) at 90 to 97 K/ps, with its pressure corrected to DFT's, to 45% of their starting temperature, and then to 300 K in a few ps. r²SCAN+rVV10 then relaxed each glass's atoms and volume at 0 K. Springs kept the hot anions from pairing. So fast a quench leaves more disorder than a real glass has, and the composition may really crystallise or unmix. VASP then calculated the cells in r²SCAN+rVV10 at one k-point, without spin. A cell counts as relaxed if no force is over 0.15 eV/Å. A learned potential proposes how the ions follow a strain or a field, and directions in which it slides are pinned. That can leave one cell's modulus a fifth too high. The moduli are Voigt's averages, an upper bound. Neighbours are counted within 1.32 times the cation's usual distance to its three nearest anions, and their means are over the cations. The mean bond length averages each kind of bond's median. The formation energy is from the elements' crystals and molecules, whose runs had their own cutoff and k-meshes, with no correction. The electrons' responses are plain r²SCAN's. The spectrum is of independent electrons on a finer mesh, with the empty bands raised by HSE06's shift. Tauc's line is fitted where α is 30,000 to 200,000 per cm, and no gap is given where it ends well below the cells' lowest transitions. The index is at 633 nm, from ε∞ in a finite field, with that spectrum's dispersion.", "check_against_measurements": {"summary": "Against measurements on dense films and bulk glasses of oxides and oxynitrides, this method's mean error, and its root-mean-square error in a change, were: density 1% low and 5% (45 cases); Young's modulus 18% low and 21% (29 cases); index 1% high and 3% (34 cases); dielectric constant κ 3% low and 37% (76 cases); Tauc gap 13% low and 23% (31 cases, and 1 with no value). Over amorphous materials of all sorts, they were 1% high and 2% for 50 bond lengths, and 1% high and 13% for 53 coordination numbers. No formation energy or thermal conductivity was compared.", "properties": {"density": {"bar": "met", "least_change_taken_as_resolved": "12%"}, "Young's modulus": {"bar": "missed, with an error in a change of 21% (23% among films), against a bar of 11% and 64% for predicting no change", "least_change_taken_as_resolved": "26%"}, "refractive index": {"bar": "missed, with an error in a change of 4.1% among films, against a bar of 3.5% and 19% for predicting no change", "least_change_taken_as_resolved": "7%"}, "dielectric constant κ": {"bar": "missed, with an error in a change of 37% (45% among films), against a bar of 15% and 90% for predicting no change", "least_change_taken_as_resolved": "57%"}, "Tauc gap": {"bar": "missed, with an error in a change of 23%, against a bar of 9% and 39% for predicting no change", "least_change_taken_as_resolved": "26%"}, "mean bond length": {"bar": "missed, with an error in a change of 2.7% among films, against a bar of 2% and 22% for predicting no change", "least_change_taken_as_resolved": "4%"}, "mean coordination number": {"bar": "missed, with an error in a change of 13% (15% among films), against a bar of 10% and 69% for predicting no change", "least_change_taken_as_resolved": "17%"}}}, "density_g_per_cm3": {"mean": 6.541, "standard_error": 0.08, "cells": 6}, "youngs_modulus_gpa": {"mean": 91.292, "standard_error": 4.141, "cells": 6}, "refractive_index": {"mean": 1.94, "standard_error": 0.016, "cells": 4}, "static_dielectric_constant": {"mean": 13.13, "standard_error": 1.072, "cells": 4}, "tauc_gap_ev": {"mean": 4.865, "standard_error": 0.066, "cells": 4}, "mean_coordination": {"mean": 5.254, "standard_error": 0.035, "cells": 6}, "mean_bond_length_angstrom": {"mean": 1.921, "standard_error": 0.004, "cells": 6}, "formation_energy_ev_per_atom": {"mean": -3.123, "standard_error": 0.005, "cells": 6}, "reuss_lower_bound_on_youngs_modulus_gpa": 82.484, "neighbours": {"Al": {"O": {"number": 4.1, "median_distance_angstrom": 1.766}}, "Hf": {"O": {"number": 6.438, "median_distance_angstrom": 2.112}}, "O": {"Al": {"number": 0.2, "median_distance_angstrom": 1.766}, "Hf": {"number": 0.502, "median_distance_angstrom": 2.112}, "Si": {"number": 0.324, "median_distance_angstrom": 1.628}, "Ta": {"number": 1.344, "median_distance_angstrom": 1.944}}, "Si": {"O": {"number": 4.03, "median_distance_angstrom": 1.628}}, "Ta": {"O": {"number": 5.51, "median_distance_angstrom": 1.944}}}, "spectrum": {"note": "Near and below the gap it includes the defect states that so fast a quench leaves.", "photon_energy_ev": [3.9, 4.4, 4.9, 5.4, 5.9, 6.4, 6.9, 7.4, 7.9], "epsilon_2": [0.0, 0.0, 0.042, 0.483, 1.608, 2.893, 3.815, 4.058, 3.877]}, "notes_on_the_results": {"remarks": ["HSE06's highest filled and lowest empty levels at Γ, which may be a defect's, lie 4.82, 4.78, 4.63, 4.80 eV apart in the cells. It puts the six levels on each side of the gap 1.09 eV further apart, on average, than r²SCAN does.", "Tauc's line is fitted to the cells' mean r²SCAN spectrum of independent electrons, raised by that much, where α is 30,000 to 200,000 cm⁻¹. α first reaches 10,000 cm⁻¹ at 5.05 eV and 100,000 cm⁻¹ at 5.60 eV.", "The cells' own indices are 1.961, 1.913, 1.972, 1.913, and those cells' mean density is 6.555 g/cm³."]}, "run_times": ["melt and quench on the learned potential PET-MAD-S 1.6 (with VASP's single points, to correct its pressure), 6 runs (96 to 103 atoms): 2,695 to 3,389 s each on 4 vCPUs (Intel Xeon).", "r²SCAN+rVV10 relaxation in VASP, 6 runs (96 to 103 atoms): 419 to 5,848 s each on 16 vCPUs (AMD EPYC, Intel Xeon).", "r²SCAN response to a field in VASP, 4 runs (96 to 103 atoms): 1,273 to 2,277 s each on 16 vCPUs (AMD EPYC, Intel Xeon).", "r²SCAN+rVV10 force constants in VASP, 4 runs (96 to 103 atoms): 698 to 986 s each on 16 vCPUs (AMD EPYC).", "r²SCAN+rVV10 elastic constants in VASP, 6 runs (96 to 103 atoms): 883 to 1,792 s each on 16 vCPUs (AMD EPYC, Intel Xeon).", "HSE06 levels in VASP, 4 runs (96 to 103 atoms): 218 to 324 s each on 16 vCPUs (AMD EPYC, Intel Xeon).", "r²SCAN optical spectrum in VASP, 4 runs (96 to 103 atoms): 579 to 1,007 s each on 16 vCPUs (AMD EPYC, Intel Xeon)."]}